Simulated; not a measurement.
{"reaction": "As(nPr)Cl2 → AsCl2 + nPr", "what": "Loss of nPr from dichloro(propyl)arsine as a radical, in the gas", "ligands": {"nPr": "propyl"}, "about": "Each species is calculated as one uncharged molecule in vacuum, in its lowest form found, whatever its form in a real solid, liquid or vapour. Molecules are chosen to fill series, and some have never been made.", "series": ["Loss of nPr from M(nPr)Cl2 as a radical, in the gas", "Loss of X from AsCl2X as a radical, in the gas", "Loss of nPr from As(nPr)Z2 as a radical, in the gas"], "method": {"program": "The DFT code, in Gaussian basis sets, with all electrons and scalar relativity (X2C).", "structures": "Shapes, conformers and spins were searched with the learned potential OrbMol-v2. The lowest few of each spin were then relaxed in PBE0-D3(BJ), which also gave the harmonic vibrations. That used x2c-TZVPPall on C and H, and the energies' basis on other atoms.", "energies": "Single points on those structures, each with a search for lower electronic states, in x2c-TZVPPall (quadruple zeta from K on) with added diffuse functions, and with no counterpoise correction. Open shells are unrestricted, and so is a singlet where that lowers it. Each species has the spin that is lowest in ωB97M-V, which is the main method. ωB97M(2) is a double hybrid.", "CCSD(T)": "On restricted Hartree–Fock orbitals, in x2c-TZVPPall, plus MP2's change on going to x2c-QZVPPall with added diffuse functions. Hf to Hg instead have cc-pwCVTZ-PP and cc-pwCVQZ-PP, with core potentials. The valence is correlated, with any shells just under it, and the rest is frozen. It isn't extrapolated to a complete basis.", "thermal_terms": "An ideal gas at 1 bar, of rigid rotors with PBE0-D3(BJ)'s unscaled harmonic vibrations. The entropy of modes under about 100 cm⁻¹ is damped by Grimme's formula. Only one conformer counts, so entropies and free energies of floppy molecules are rough. All the methods share these terms, and the spin–orbit shift.", "charges_and_bond_orders": "Intrinsic charges and spin populations come from the DFT code's own form of intrinsic atomic orbitals, and bond orders are Wiberg–Mayer indices in similar orbitals.", "spin_orbit_coupling": "Only degenerate radicals' first-order lowering is counted, from their PBE0 orbitals, or for a free atom from the DFT code's built-in PBE atom."}, "check_against_measurements": "On 36 measured main-group bond enthalpies (nearly all to H, halogens or alkyls, and none of them to Ga or In), ωB97M-V is off by a mean of 10 kJ/mol (3.1%), and passes the marks that were set beforehand. Its changes between like molecules are 18% off, and 40 of the 40 clear ones have the right sign. The other methods' mean errors are PBE0-D3(BJ) 4.7% on 39, r²SCAN-D4 5.4% on 39, ωB97M(2) 3.3%, CCSD(T) 3.3% on 38. Cases that the two ωB97M functionals were probably fitted to don't count for those.", "check_of_the_search": "Of 139 random reactions that were searched again, with 2.5 times the effort and other random starts, 0 of 263 species and 2 of 32 saddles came out over 4 kJ/mol lower. The largest fall in a barrier was 41 kJ/mol (13%). The reaction enthalpies moved by a mean of 0.1 kJ/mol (0.04%). That leaves out 1 whose repeat hadn't ended.", "products_less_reactants": {"enthalpy_at_298_K_kJ_per_mol": {"ωB97M-V": 254.6, "PBE0-D3(BJ)": 248.7, "r²SCAN-D4": 231.9, "ωB97M(2)": 265.1, "CCSD(T)": 259.9}, "agreement": "The 5 values agree on its sign. They span 33 kJ/mol, or 13% of ωB97M-V's.", "its_parts_kJ_per_mol": {"ωB97M-V electronic energy": 268.6, "spin–orbit shift": 0.0, "PBE0-D3(BJ) zero-point energy": -16.9, "heating to 298 K": 2.9}, "PBE0-D3(BJ)_entropy_at_298_K_J_per_mol_K": 195, "ωB97M-V_Gibbs_energy_at_1_bar_kJ_per_mol": {"298 K": 197, "500 K": 156, "700 K": 116}, "D3(BJ)_dispersion's_part_of_PBE0's_value_kJ_per_mol": 14.0}, "the_broken_bond_in_PBE0-D3(BJ)": {"ligand": "nPr", "distances_Å": {"As–C": 1.96}, "bond_order": 0.96, "relaxed_force_constant_N_per_m": 229, "ligand's_intrinsic_charge_e": -0.12, "ligand's_Bader_charge_e": -0.19, "electronic_energy_to_part_the_unrelaxed_fragments_kJ_per_mol": 292, "their_relaxation_afterwards_kJ_per_mol": {"the rest": -1, "the ligand": -29}}, "ceilings_on_the_rate": {"method": "A rough ceiling, as no path was searched: the equilibrium constant, times the rate at which the two products would rejoin if every collision of hard spheres 5 Å across did so, and at most kT/h. A barrier to rejoining, a change of spin or the need to line up makes the real rate lower, perhaps by powers of ten. It's the forward rate alone, in the high-pressure limit, so a small molecule at a reactor's pressure can be far slower, and a surface far faster. The rates aren't checked against measurements, and an error of 10 kJ/mol changes one 8-fold at 300 °C. The methods share their entropies, whose error can be tenfold too, and isn't in the spread.", "200 °C": {"log10_of_the_rate_per_s": {"ωB97M-V": -8.0, "PBE0-D3(BJ)": -7.3, "r²SCAN-D4": -5.5, "ωB97M(2)": -9.1, "CCSD(T)": -8.6}, "spread_across_methods_in_powers_of_ten": 3.7, "in_ωB97M-V": {"set_by": "the products' parting", "ΔH_kJ_per_mol": 254, "log10_of_the_prefactor_of_exp(−ΔH/RT)_per_s": 20.1}}, "300 °C": {"log10_of_the_rate_per_s": {"ωB97M-V": -3.1, "PBE0-D3(BJ)": -2.5, "r²SCAN-D4": -1.0, "ωB97M(2)": -4.0, "CCSD(T)": -3.6}, "spread_across_methods_in_powers_of_ten": 3.0, "in_ωB97M-V": {"set_by": "the products' parting", "ΔH_kJ_per_mol": 253, "log10_of_the_prefactor_of_exp(−ΔH/RT)_per_s": 20.0}}, "400 °C": {"log10_of_the_rate_per_s": {"ωB97M-V": 0.4, "PBE0-D3(BJ)": 0.8, "r²SCAN-D4": 2.1, "ωB97M(2)": -0.5, "CCSD(T)": -0.1}, "spread_across_methods_in_powers_of_ten": 2.6, "in_ωB97M-V": {"set_by": "the products' parting", "ΔH_kJ_per_mol": 252, "log10_of_the_prefactor_of_exp(−ΔH/RT)_per_s": 19.9}}}, "species": [{"species": "As(nPr)Cl2", "name": "dichloro(propyl)arsine", "formula": "C3H7AsCl2", "spin": "singlet", "starts_relaxed": {"by the learned potential": 32, "by DFT, until clearly higher": 3}, "in_PBE0-D3(BJ)": {"bonds_to_the_centre": [{"ligand": "nPr", "count": 1, "distances_Å": {"As–C": 1.96}, "bond_order": 0.96, "relaxed_force_constant_N_per_m": 229, "ligand's_intrinsic_charge_e": -0.12}, {"ligand": "Cl", "count": 2, "distances_Å": {"As–Cl": 2.186}, "bond_order": 0.89, "relaxed_force_constant_N_per_m": 217, "ligand's_intrinsic_charge_e": -0.31}], "angles_degrees": {"C–As–Cl": [98], "Cl–As–Cl": [100]}, "centre's_charge_e": {"intrinsic": 0.73, "Bader": 1.19}, "dipole_moment_D": 2.69, "highest_filled_level_eV": -7.6, "orbital_gap_eV": 6.19, "zero_point_energy_kJ_per_mol": 254.4, "entropy_at_298_K_J_per_mol_K": 393, "strongest_harmonic_infrared_bands_[cm⁻¹,km/mol]": [[383, 77], [404, 28], [1106, 16], [3043, 30], [3125, 55]], "atoms_Å": "As 0.000 0.000 0.000; C -4.342 0.178 0.036; C -2.926 0.167 0.591; C -1.893 0.021 -0.507; H -4.488 1.009 -0.658; H -4.564 -0.747 -0.501; H -5.075 0.282 0.838; H -2.736 1.089 1.144; H -2.811 -0.652 1.304; H -2.027 -0.913 -1.062; H -1.959 0.841 -1.231; Cl -0.124 -1.525 1.562; Cl 0.003 1.815 1.219"}}, {"species": "AsCl2", "name": "arsenic dichloride", "formula": "AsCl2", "spin": "doublet", "⟨S²⟩_in_ωB97M-V": 0.753, "starts_relaxed": {"by the learned potential": 8, "by DFT, until clearly higher": 3}, "in_PBE0-D3(BJ)": {"bonds_to_the_centre": [{"ligand": "Cl", "count": 2, "distances_Å": {"As–Cl": 2.158}, "bond_order": 1.02, "relaxed_force_constant_N_per_m": 240, "ligand's_intrinsic_charge_e": -0.25}], "angles_degrees": {"Cl–As–Cl": [101]}, "centre's_charge_e": {"intrinsic": 0.51, "Bader": 0.94}, "centre's_intrinsic_spin_population": 0.87, "dipole_moment_D": 1.55, "highest_filled_level_eV": -6.62, "orbital_gap_eV": 3.27, "zero_point_energy_kJ_per_mol": 5.9, "entropy_at_298_K_J_per_mol_K": 300, "strongest_harmonic_infrared_bands_[cm⁻¹,km/mol]": [[161, 1], [402, 94], [425, 27]], "atoms_Å": "As 0.000 0.000 0.000; Cl -0.636 -0.340 2.035; Cl 1.791 -1.202 -0.069"}}, {"species": "nPr", "name": "propyl radical", "formula": "C3H7", "smiles": "[CH2]CC", "spin": "doublet", "⟨S²⟩_in_ωB97M-V": 0.753}], "run_times": ["search over shapes, conformers and spins, with the learned potential OrbMol-v2, 3 runs (3 to 13 atoms): 11 to 91 s each on 4 vCPUs (AMD EPYC).", "PBE0-D3(BJ) relaxations and vibrations, in the DFT code (13 atoms): 101 s on 8 vCPUs (AMD EPYC).", "single points in four functionals, with PBE0's charges and bond orders, in the DFT code (13 atoms): 88 s on 8 vCPUs (AMD EPYC).", "PBE0-D3(BJ) relaxations and vibrations, in the DFT code, 2 runs (3 to 10 atoms): 15 to 106 s each on 4 vCPUs (AMD EPYC).", "single points in four functionals, with PBE0's charges and bond orders, in the DFT code, 2 runs (3 to 10 atoms): 32 to 35 s each on 4 vCPUs (AMD EPYC).", "CCSD(T) in a triple-zeta basis, and MP2 in a quadruple-zeta one, in the DFT code (13 atoms): 82 s on 16 vCPUs (AMD EPYC).", "CCSD(T) in a triple-zeta basis, and MP2 in a quadruple-zeta one, in the DFT code (3 atoms): 23 s on 4 vCPUs (AMD EPYC).", "CCSD(T) in a triple-zeta basis, and MP2 in a quadruple-zeta one, in the DFT code (10 atoms): 22 s on 8 vCPUs (AMD EPYC).", "PBE0-D3(BJ) single points of the two unrelaxed fragments, in the DFT code (3 atoms): 7 s on 4 vCPUs (AMD EPYC)."]}